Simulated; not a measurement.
{"formula": "Pb2ZrTiO6", "space_group": "R3m", "property": "a dopant's or impurity's charge states, levels and formation energy", "of": {"defect": "Al on Ti's site"}, "series": ["Guests on Ti's site in Pb2ZrTiO6 (R3m)", "Al on Ti's site in different crystals"], "results": {"r²SCAN": {"method": {"name": "r²SCAN supercell at one k-point, searched from several starting structures in PBEsol, corrected for its size, and set against HSE06's band edges, with the energies of the states that are stable or nearly so from a larger supercell of 130 atoms", "program": "VASP 6.6.1 for the supercells and the alignment of the band edges, and our DFT code for the host's permittivities, gap in HSE06 and competing phases, with our own scripts for the search, the relaxations and the size correction", "known_error": "As it's run here, 23 levels of single acceptors were 0.20 eV from measured ones on average, or 48% of their mean depth, and mostly too deep. It gave no value for 1 more, which may be the harder ones. The tests of the method as it's run here weren't blind: the calculation, and our rules for which values count, were refined after results on those cases had been seen, though nothing was fitted to them. With earlier builds and no larger supercell, a blind test missed our pass mark on 15 acceptors, whose depths were 0.20 eV from measured ones on average (75% of the mean depth), and mostly too large. Localised holes have come out as much as 0.8 eV too deep, which for Zn in Ga₂O₃ was 108% of the measured depth. Formation energies were checked only for 8 interstitial 3d metals in Si, and were 0.43 eV (16%) from measured ones on average, and mostly too low.", "formation_energies": "They are VASP's, all raised by 0.17 eV, which is our DFT code's difference from it on single points at a charge of −1, each with its own elements. That is because VASP's PAW files here are lighter."}, "values": {"host_band_gap_in_HSE06_eV": 3.88, "stable_charges": [1, 0, -1], "transition_levels": [{"charges": "+1/0", "rests_on": "the carrier's orbital in the distorted cell without it, which avoids self-interaction", "above_valence_band_eV": 0.15, "below_conduction_band_eV": 3.73}, {"charges": "0/-1", "rests_on": "the carrier's orbital in the distorted cell without it, which avoids self-interaction", "above_valence_band_eV": 0.24, "below_conduction_band_eV": 3.64, "kind": "hole localised at the defect"}], "formation_energy_with_fermi_level_at_valence_band_top_eV": {"+1": 1.59, "0": 1.73, "-1": 1.97}, "formation_energy_with_fermi_level_in_mid_gap_eV": 0.03, "growth_for_these_energies": {"favours_the_defect": "most", "chemical_potentials_from_elements_at_0_K_eV": {"Al": -6.62, "Ti": -8.05}, "in_equilibrium_with": ["the phases into which the crystal would decompose, in its place", "O₂ gas at 1000 K and 1 bar", "solid PbO from the Materials Project", "solid PbTiO₃ from the Materials Project", "solid Al₂O₃ from the Materials Project"]}, "unpaired_electrons": {"+1": 0, "0": 1, "-1": 0}, "capture_of_a_carrier": {"charge_before": 0, "captures": "electron", "zero_phonon_line_eV": 3.64, "relaxation_energy_eV": 1.03, "mean_phonon_energy_meV": 42, "huang_rhys_factor": null, "classical_barrier_to_nonradiative_capture_eV": 1.65, "emission_peak_if_radiative_eV": 2.61, "emission_width_at_300_K_eV": 0.6}, "further_charges_may_be_stable": true}, "bader_charges": {"method": "Bader's partition of r²SCAN's density in our DFT code, on VASP's structures and spins, in units of e. They are usually much smaller than formal charges.", "by_the_cell's_charge": {"+1": {"guest": 2.6, "atom_that_it_replaces": 2.35, "nearest_neighbours": [{"element": "O", "count": 6, "mean_charge": -1.31, "in_the_perfect_crystal": -1.3}]}, "−1": {"guest": 2.6, "atom_that_it_replaces": 2.35, "nearest_neighbours": [{"element": "O", "count": 6, "mean_charge": -1.43, "in_the_perfect_crystal": -1.3}]}}}, "second_code": {"method": "Our DFT code repeated the stable states in r²SCAN as single points on VASP's structures and spins, with its own PAW files and its own energies of the elements. It then searched each for a lower electronic state, with the spin free and the atoms held. The structures, the band edges, any change in a larger supercell and any hydrogen-like estimate are taken from the first calculation, so those aren't checked. For a localised carrier only the closed shell at its structure was repeated, since its energy is taken from that.", "levels_above_valence_band": {"(+1/0)": {"VASP_eV": 0.15, "dft_eV": 0.2, "difference_as_percent_of_the_gap": 1.3}, "(0/−1)": {"VASP_eV": 0.24, "dft_eV": 0.24, "difference_as_percent_of_the_gap": 0.0}}, "formation_energy_from_the_elements_in_mid_gap": {"dft_eV": 1.46, "difference_as_percent": 13.3}, "search_by_charge": {"+1": "It found no state more than 0.05 eV lower.", "−1": "It found no state more than 0.05 eV lower."}}}, "HSE06": {"method": {"name": "HSE06 supercell at one k-point, with the atoms relaxed from where r²SCAN left them after a search in PBEsol, and corrected for its size, with r²SCAN's changes of energy in a larger supercell of 130 atoms", "program": "Our DFT code, after the semilocal runs in VASP 6.6.1, with our own scripts for the search, the relaxations and the size correction", "known_error": "As it's run here, 22 levels of single acceptors were 0.12 eV from measured ones on average, or 29% of their mean depth. It gave no value for 2 more, which may be the harder ones. The tests of the method as it's run here weren't blind: the calculation, and our rules for which values count, were refined after results on those cases had been seen, though nothing was fitted to them. It usually binds a localised hole less deeply than the study in r²SCAN does."}, "values": {"host_band_gap_eV": 3.92, "stable_charges": [1, -1], "transition_levels": [{"charges": "+1/-1", "above_valence_band_eV": 0.33, "below_conduction_band_eV": 3.59}], "further_charges_may_be_stable": true}}, "DD-RSH-CAM": {"method": {"name": "DD-RSH-CAM supercell at one k-point, with the atoms relaxed from where r²SCAN left them after a search in PBEsol, and corrected for its size, with r²SCAN's changes of energy in a larger supercell of 130 atoms", "program": "Our DFT code, after the semilocal runs in VASP 6.6.1, with our own scripts for the search, the relaxations and the size correction", "known_error": "As it's run here, 20 levels of single acceptors were 0.53 eV from measured ones on average, or 122% of their mean depth, and mostly too deep. We count that as a miss. It gave no value for 4 more, which may be the harder ones. The tests of the method as it's run here weren't blind: the calculation, and our rules for which values count, were refined after results on those cases had been seen, though nothing was fitted to them. Localised holes have come out over 1 eV too deep, which for Li in MgO is over 150% of the measured depth."}, "values": {"host_band_gap_eV": 4.42, "stable_charges": [1, -1], "further_charges_may_be_stable": true, "transition_levels": [{"charges": "+1/-1", "above_valence_band_eV": 0.64, "below_conduction_band_eV": 3.78}]}}}, "formation_energy_from_the_elements_in_mid_gap": {"about": "The guest comes from its element at 0 K, and any atom that it replaces returns to its own, so no compound limits their chemical potentials. The Fermi level is in the middle of HSE06's gap, and each method has its own lowest charge there. The elements have r²SCAN's structures and magnetic orders in each method, but for weak moments and moves worth under 0.05 eV, and any change that r²SCAN found in a larger supercell is added in each. Unless it's noted otherwise, the r²SCAN and rev-vdW-DF2 values are VASP's, shifted by our DFT code's difference from it on single points in r²SCAN. The HSE06 value comes from the same code and supercells as its levels, with no dispersion forces. The rev-vdW-DF2 value comes from single points in VASP on r²SCAN's structures and spins, at each charge within 0.5 eV of the lowest in r²SCAN. HSE06's and rev-vdW-DF2's formation energies haven't been checked against measurements. HSE06's value rests on elemental Ti, and a hybrid is poorly suited to a metal with partly filled d bands.", "r²SCAN": {"program": "VASP, shifted towards our DFT code", "charge": -1, "energy_eV": 1.46}, "HSE06": {"program": "our DFT code", "charge": -1, "energy_eV": 1.64, "by_charge_with_fermi_level_at_valence_band_top_eV": {"+1": 2.94, "−1": 3.6}}, "rev-vdW-DF2": {"program": "VASP, shifted towards our DFT code", "charge": -1, "energy_eV": 1.18}, "agreement": {"on_the_sign": "they agree", "spread_eV": 0.46, "spread_as_percent_of_the_mean_size": 32}}, "explaining_quantities": {"about": "These are for the first supercell, and the charges that came out stable, except those whose energy is only an estimate. Each functional relaxes from the last one's structure, and stops once it's predicted to gain under 8 meV more (16 in r²SCAN, after its first step), so distances may be a few hundredths of an Å off its own minimum, or still the last one's. One k-point can split bonds that should be equal, by as much as 6% for a soft centre in a narrow gap, and so a splitting of that size doesn't show a real distortion. A guest's move off its site may be false too. Orbitals are Kohn–Sham ones at the supercell's one k-point, which misses the band edges, and count from that functional's own valence-band top with no correction for the cell's charge, so they aren't transition levels. The nearest atoms needn't all be bonded.", "host_band_edges_on_r²SCAN's_structure_with_the_mean_potentials_aligned": {"r²SCAN": {"valence_band_top_eV": 0.0, "conduction_band_bottom_eV": 2.99}, "HSE06": {"valence_band_top_eV": -0.43, "conduction_band_bottom_eV": 3.45}}, "host_static_permittivity_in_r²SCAN_principal_values": [30.0, 177.4, 177.4], "r²SCAN": {"moments_and_shares": "within VASP's atomic spheres", "nearest_atoms_of_the_replaced_atom_Å": {"O": [1.91, 2.07, 2.07, 2.07]}, "by_charge": {"+1": {"nearest_atoms_Å": {"O": [1.91, 1.92, 1.94, 1.99, 1.99]}, "guest_off_its_site_Å": 0.13, "largest_move_of_a_host_atom_Å": 1.61, "the_cell's_moment_μB": 0, "highest_filled_orbital": {"eV": 0.02, "percent_on_the_guest": 0}, "lowest_empty_orbital": {"eV": 3.09, "percent_on_the_guest": 0}}, "0": {"nearest_atoms_Å": {"O": [1.91, 1.91, 1.93, 1.94, 1.95, 1.99]}, "guest_off_its_site_Å": 0.14, "largest_move_of_a_host_atom_Å": 0.25, "percent_of_the_trapped_carrier_on_the_guest": 0}, "-1": {"nearest_atoms_Å": {"O": [1.91, 1.92, 1.93, 1.97, 2.0, 2.0]}, "guest_off_its_site_Å": 0.07, "largest_move_of_a_host_atom_Å": 0.2, "the_cell's_moment_μB": 0, "highest_filled_orbital": {"eV": -0.22, "percent_on_the_guest": 0}, "lowest_empty_orbital": {"eV": 3.1, "percent_on_the_guest": 0}}}}, "HSE06": {"moments_and_shares": "Hirshfeld's and Voronoi's, in our DFT code", "nearest_atoms_of_the_replaced_atom_Å": {"O": [1.88, 1.88, 1.89, 2.09, 2.09, 2.09]}, "by_charge": {"+1": {"nearest_atoms_Å": {"O": [1.92, 1.94, 1.94, 2.0, 2.02]}, "guest_off_its_site_Å": 0.15, "largest_move_of_a_host_atom_Å": 1.59, "the_cell's_moment_μB": 0, "highest_filled_orbital": {"eV": -0.05, "percent_on_the_guest": 0}, "lowest_empty_orbital": {"eV": 4.06, "percent_on_the_guest": 0}}, "-1": {"nearest_atoms_Å": {"O": [1.92, 1.92, 1.93, 2.0, 2.04, 2.04]}, "guest_off_its_site_Å": 0.07, "largest_move_of_a_host_atom_Å": 0.21, "the_cell's_moment_μB": 0, "highest_filled_orbital": {"eV": -0.25, "percent_on_the_guest": 0}, "lowest_empty_orbital": {"eV": 4.09, "percent_on_the_guest": 0}}}}, "DD-RSH-CAM": {"moments_and_shares": "Hirshfeld's and Voronoi's, in our DFT code", "nearest_atoms_of_the_replaced_atom_Å": {"O": [1.88, 1.88, 1.88, 2.09, 2.09, 2.09]}, "by_charge": {"+1": {"nearest_atoms_Å": {"O": [1.89, 1.92, 1.93, 1.94, 2.0, 2.04]}, "guest_off_its_site_Å": 0.15, "largest_move_of_a_host_atom_Å": 1.6, "the_cell's_moment_μB": 0, "highest_filled_orbital": {"eV": -0.08, "percent_on_the_guest": 0}, "lowest_empty_orbital": {"eV": 4.68, "percent_on_the_guest": 0}}, "-1": {"nearest_atoms_Å": {"O": [1.92, 1.99, 2.05, 2.05]}, "guest_off_its_site_Å": 0.06, "largest_move_of_a_host_atom_Å": 0.21, "the_cell's_moment_μB": 0, "highest_filled_orbital": {"eV": -0.24, "percent_on_the_guest": 0}, "lowest_empty_orbital": {"eV": 4.75, "percent_on_the_guest": 0}}}}}, "structure": {"host": {"relaxed_in": "r²SCAN", "relaxed_by": "our DFT code", "cell": {"a": 5.734, "c": 14.243}, "sites": [["Pb", "3a", 0, 0, 0], ["Pb", "3a", 0, 0, 0.4975], ["Zr", "3a", 0, 0, 0.7297], ["Ti", "3a", 0, 0, 0.2297], ["O", "9b", 0.1667, 0.8333, 0.2936], ["O", "9b", 0.1768, 0.8232, 0.7988]], "starting_structure": "a calculated one from the Materials Project"}, "defect_in_r²SCAN": {"supercell_vectors_Å": [[5.734, -6.621, -4.748], [-2.867, 8.276, -4.748], [5.734, 6.621, 4.748]], "the_16_nearest_atoms_from_the_guest_by_charge_Å": {"+1": [["O", 1.37, -0.81, 1.03], ["O", -1.31, 0.83, -1.12], ["O", -0.04, -1.49, -1.21], ["O", -1.4, -0.82, 1.06], ["O", -0.07, 1.67, 1.07], ["O", 1.4, 0.77, -1.19], ["O", 0.81, 1.71, 2.28], ["Pb", 2.76, -1.38, -0.85], ["Pb", 0.08, 0.14, -3.2], ["Pb", -2.7, -1.52, -0.88], ["Pb", 0.16, -3.06, 1.49], ["Pb", -2.93, 1.63, 1.58], ["Pb", 3.02, 1.78, 1.31], ["Pb", 0.08, 3.68, -0.97], ["Pb", -0.05, -0.03, 3.87], ["Zr", -2.73, 1.77, -2.19]], "0": [["O", -1.37, -0.83, 1.04], ["O", 1.39, -0.74, 1.08], ["O", 1.39, 0.75, -1.1], ["O", -1.28, 0.78, -1.23], ["O", -0.12, 1.65, 1.05], ["O", -0.04, -1.56, -1.24], ["Pb", -0.08, -0.14, -3.22], ["Pb", -0.11, 3.12, -0.86], ["Pb", -2.61, -1.77, -0.86], ["Pb", -2.64, 1.54, 1.52], ["Pb", 3.12, -1.8, -0.9], ["Pb", 2.99, 1.59, 1.57], ["Pb", 0.21, -3.42, 1.53], ["Pb", 0.26, -0.04, 3.9], ["Zr", 2.83, 1.58, -2.22], ["Zr", -2.85, 1.59, -2.26]], "-1": [["O", 1.42, -0.81, 1.0], ["O", -0.12, 1.64, 0.99], ["O", -1.41, -0.86, 1.0], ["O", 1.3, 0.79, -1.25], ["O", -1.38, 0.72, -1.26], ["O", -0.02, -1.55, -1.27], ["Pb", -0.04, -0.01, -3.22], ["Pb", -2.68, -1.67, -0.89], ["Pb", 2.82, -1.54, -0.84], ["Pb", -0.06, 3.23, -0.84], ["Pb", -2.69, 1.58, 1.47], ["Pb", 0.04, -3.18, 1.5], ["Pb", 2.86, 1.65, 1.52], ["Pb", 0.03, 0.08, 3.86], ["Zr", 2.82, 1.65, -2.3], ["Zr", -2.86, 1.67, -2.3]]}}}, "notes": {"on all the methods": ["Charges from +1 to −1 were calculated, in a supercell of 60 atoms whose images lie 10.0 Å apart. There, at one mean-value k-point, away from Γ, VASP relaxed 62 defect structures with PBEsol, and then, with r²SCAN, the best at each charge that the defect held. A relaxation stops, often at its first step in the second functional, once it is predicted to gain under 4 meV more in the first or 8 meV in the second (16 after its first step), and that gain is counted. One that runs out of steps may have up to 50 meV left. The size correction (after Kumagai and Oba) uses a static permittivity of 30 to 177 by axis. Of the structures in PBEsol, 28 began from random distortions, at charges of +1, 0 and −1, and 13 of these came to no usable end. Where PBEsol left other forms near the best there, the lowest few were relaxed in r²SCAN too. Next, three in PBEsol began from the best structure of a nearby charge. Last, at +1, 13 in PBEsol began with two of the host's O atoms joined, which led to a lower state at a charge of +1. That stage, with its finds carried to nearby charges, lowered the first supercell's own state by 0.17 eV at +1.", "This Al has no valence electron left to give once the defect's charge is −1, so at +1 the further holes are on the host's atoms.", "Only the nearest neighbours are listed, so longer bonds may be left out.", "Every value leaves out spin–orbit coupling, which in r²SCAN narrows the host's gap by 0.03 eV (1%).", "The host was relaxed with its symmetry kept. On a coarser k-mesh that both codes took, VASP's gap with the supercell's PAW files differs from our DFT code's in HSE06 by −0.056 eV (−1.4%), and in DD-RSH-CAM by +0.013 eV (+0.3%). The conduction-band bottom is set by our DFT code's gap, so depths below it from VASP's cells would change by as much against VASP's own.", "DD-RSH-CAM's share of exact exchange comes from the electronic permittivity in r²SCAN, and wasn't made self-consistent. Fitted to the screening in the random-phase approximation on r²SCAN's bands, its inverse range is 1.40 Å⁻¹.", "The search can still miss a lower structure. In 91 settled defects of a random sample, twelve further random starting structures at each charge that they held lowered the least energy at some Fermi level by over 0.1 eV in 11, in r²SCAN's first supercell. The median of those falls was 0.4 eV (17% of the gap), and the largest 1.9 eV. Counting unstable charges too, 27 of 424 states fell by over 0.1 eV. This record's values include no such further random structures.", "At a charge of +1, the search's last stage replaced its earlier state, for a gain of under 0.5 eV. That earlier state could still be the lower in a larger supercell or a hybrid.", "To scale any error here, 0.1 eV is 2.6% of this crystal's gap in HSE06. The tests and other runs of ours that the methods' notes cite mostly used earlier builds of the programs."], "on r²SCAN": ["Aligned by the mean electrostatic potential, HSE06's valence-band top lies 0.43 eV below r²SCAN's, and its conduction-band bottom 0.46 eV above r²SCAN's, whose gap is 2.99 eV with the supercell's settings. Unless it is said below, a deep level stays put while those edges move, so its depth changes by that edge's shift.", "With r²SCAN, VASP also relaxed the states that are stable or nearly so in a larger supercell, of 130 atoms whose images lie 12.8 Å apart, and corrected them likewise. That changed their energies by 0.00 eV at +1, +0.07 eV at 0 with the hole trapped and 0.00 eV at −1. The results include those changes, while the structures and the relaxation that follows a capture are the first cell's. Any other charge takes the change of the nearest one that was repeated without a trapped carrier. Counting from the valence-band top, the first cell alone gave (+1/0) unsettled at 0.08 eV; (0/−1) at 0.32 eV.", "At the level (0/−1) the hole is localised on a single O (one with 1 Al, 1 Pb and 1 Zr neighbours). Its energy is taken from the orbital that it empties, in the distorted cell with that orbital filled, since r²SCAN would spread it out, and moves with the valence-band top from r²SCAN to HSE06.", "At a charge of −1, it has 6 O at 1.91 to 2.00 Å, where Ti had 6 O at 1.89 to 2.09 Å. At a charge of +1, it has 6 O at 1.90 to 1.99 Å, where Ti had 6 O at 1.89 to 2.09 Å, and one O atom has moved 1.6 Å towards the defect's site, and two O have formed a bond of 1.50 Å. At a charge of 0 the defect has the localised hole. 67% of its orbital is on one O. The O's bond to Al, of 1.91 Å, hardly changes, its bond to Zr, of 2.18 Å, lengthens by 0.21 Å, and its bond to Pb, of 2.43 Å, lengthens by 0.40 Å. The O moves 0.27 Å relative to those neighbours.", "These energies put the crystal 31 meV per atom above its competing phases of other formulas, so it is taken as level with them, which narrows the chemical potentials' range or fixes them.", "At a charge of 0 the defect can capture an electron from the conduction-band bottom, which frees 3.64 eV. The atoms then move, by 8.8 amu^½ Å in mass-weighted distance, and give 1.03 eV to phonons, so the emission peaks at 2.61 eV. Of that relaxation, 0.30 eV is the correction for the cell's size, mostly for the ions' polarisation beyond it. The motion and its forces are only those within the cell. By the forces that set off that motion, the phonons' mean energy is 42 meV. That makes the band 0.49 eV wide at half its height in the cold, and 0.60 eV at 300 K. The two states' parabolas cross 1.6 eV up, which is the classical barrier to capture without light. Any error in HSE06's gap passes into these energies. Stiff modes rule the phonons' mean energy, and far softer ones the atoms' motion, so that Huang–Rhys factor can't be trusted. The electron is taken from its band's edge, though by this method it first traps itself in this crystal, by 0.39 eV, which would lower the zero-phonon line by as much. In our tests of an earlier version of this method in GaN, emission peaks were 0.15 to 0.9 eV too low, or 4 to 26% of its gap.", "O₂ is taken as no richer than at 1000 K and 1 bar, and all else is at 0 K. With the Fermi level less than 1.91 eV below the conduction-band bottom its energy is below zero, so it would form until it had pushed the Fermi level back.", "The charge 0 is stable by only 0.05 eV, which is within this method's error, so it may not be stable at all. In such a compound of Pb and Ti, HSE06's gap may be too wide as well as too narrow, and the levels' depths err with it. The edges' error also passes into the formation energies of charged states, and of those with a shallow or localised carrier.", "The search didn't go past a charge of +1, at which two O are bonded to each other. Such a state can often take a further hole, so a higher charge may be stable.", "The chemical potentials rest on energies at 0 K in r²SCAN, by our DFT code, of the elements, the host and any competing phases, each relaxed within its symmetry and searched for lower magnetic states in small cells. Those phases were picked from lists of known and predicted crystals by earlier calculations and learned potentials' estimates, so one may have been missed. Unmeasured cells that seem to be only the host with a little of the guest weren't counted.", "Between the charges +1 and −1 this Al's Bader charge changes by only 0.01 e, so the carriers that make that difference probably lie mostly on the host's atoms."], "on HSE06": ["Our DFT code then relaxed the perfect cell and four of the defect's structures in HSE06, on the same lattice. The perfect cell's atoms moved by up to 0.04 Å, which gained 0.07 eV, and the defect's structures were given the same moves beforehand. The valence-band top and the gap of 3.92 eV are HSE06's by our DFT code for the crystal's own cell, whose atoms were relaxed likewise, but on a k-mesh and with its symmetry kept. That widened the gap by 0.04 eV.", "At each structure's end our DFT code searched for a lower electronic state, with the net spin free. The atoms were held in that search, so it can miss a state that is lower only once they have moved. For the states that count it found none more than 0.03 eV lower.", "With r²SCAN, VASP also relaxed the states that are stable or nearly so in a larger supercell, of 130 atoms whose images lie 12.8 Å apart, and corrected them likewise. That changed their energies by 0.00 eV at +1, +0.07 eV at 0 and 0.00 eV at −1. HSE06 wasn't run in that cell, and its energies at those charges are given the same changes. Any other charge takes the change of the nearest one that was repeated without a trapped carrier. Where its own hole is spread and not trapped, that state takes the change of the one without it.", "As the Fermi level rises through the gap, the defect's charge goes from +1 to −1. (+1/−1) lies 0.33 eV above the valence-band top and 3.59 eV below the conduction-band bottom. It takes more than one electron at once (negative U), and there the charge 0 lies 0.31 eV higher.", "Counting from the valence-band top, the study from r²SCAN's energies, in HSE06's gap of 3.88 eV on r²SCAN's structure, has (+1/0) at 0.15 eV; (0/−1) at 0.24 eV. That study's energy at a charge of 0 isn't plain r²SCAN's, whose self-interaction tends to spread a carrier. The trapped hole's energy is taken from its orbital, as calculated in the same structure without that carrier.", "At a charge of −1, it has 6 O at 1.92 to 2.04 Å, where Ti had 6 O at 1.87 to 2.11 Å. At a charge of +1, it has 6 O at 1.90 to 2.02 Å, where Ti had 6 O at 1.87 to 2.11 Å, and one O atom has moved 1.6 Å towards the defect's site, and two O have formed a bond of 1.46 Å.", "The defect's own relaxation in HSE06 gained 0.08 eV at +1, 0.05 eV at 0 and 0.04 eV at −1.", "In such a compound of Pb and Ti, HSE06's gap may be too wide as well as too narrow, and the levels' depths err with it.", "The search didn't go past a charge of +1, at which two O are bonded to each other. Such a state can often take a further hole, so a higher charge may be stable."], "on DD-RSH-CAM": ["Our DFT code then relaxed the perfect cell and four of the defect's structures in DD-RSH-CAM, on the same lattice. The perfect cell's atoms moved by up to 0.06 Å, which gained 0.17 eV, and the defect's structures were given the same moves beforehand. The valence-band top and the gap of 4.42 eV are DD-RSH-CAM's by our DFT code for the crystal's own cell, whose atoms were relaxed likewise, but on a k-mesh and with its symmetry kept. That widened the gap by 0.05 eV. DD-RSH-CAM's share of exact exchange falls from 100% at short range to 16% at long range, which is the inverse of the crystal's electronic permittivity, and is half way between at 0.3 Å. Where a band edge is made of d levels whose shell isn't full, DD-RSH-CAM's gap can be far too wide: by 1 to 3 eV in the monoxides from MnO to NiO (Liu et al., 2020, J. Phys.: Condens. Matter 32, 015502). In our tests it is 0.7 eV too wide in TiO₂, whose shell is empty, and in LiCoO₂, whose cobalt has no moment, it is 6.5 eV where HSE06 gives 4.2.", "At each structure's end our DFT code searched for a lower electronic state, with the net spin free. The atoms were held in that search, so it can miss a state that is lower only once they have moved. For the states that count it found none more than 0.03 eV lower.", "With r²SCAN, VASP also relaxed the states that are stable or nearly so in a larger supercell, of 130 atoms whose images lie 12.8 Å apart, and corrected them likewise. That changed their energies by 0.00 eV at +1, +0.07 eV at 0 and 0.00 eV at −1. DD-RSH-CAM wasn't run in that cell, and its energies at those charges are given the same changes. Any other charge takes the change of the nearest one that was repeated without a trapped carrier. Where its own hole is spread and not trapped, that state takes the change of the one without it.", "As the Fermi level rises through the gap, the defect's charge goes from +1 to −1. (+1/−1) lies 0.64 eV above the valence-band top and 3.78 eV below the conduction-band bottom. It takes more than one electron at once, but there the charge 0 lies 0.07 eV higher, so near that a negative U isn't shown.", "Counting from the valence-band top, the study from r²SCAN's energies, in HSE06's gap of 3.9 eV, has (+1/0) at 0.15 eV; (0/−1) at 0.24 eV. That puts (+1/0) 3.73 eV and (0/−1) 3.64 eV below HSE06's conduction-band bottom. That study's energy at a charge of 0 isn't plain r²SCAN's, whose self-interaction tends to spread a carrier. The trapped hole's energy is taken from its orbital, as calculated in the same structure without that carrier.", "At a charge of −1, it has 6 O at 1.90 to 2.05 Å, where Ti had 6 O at 1.86 to 2.11 Å. At a charge of +1, it has 6 O at 1.89 to 2.04 Å, where Ti had 6 O at 1.86 to 2.11 Å, and one O atom has moved 1.6 Å towards the defect's site, and two O have formed a bond of 1.44 Å.", "The defect's own relaxation in DD-RSH-CAM gained 0.16 eV at +1, 0.12 eV at 0 and 0.09 eV at −1.", "The following capture's numbers are only for information, and aren't settled, since one of its two states isn't counted as stable. At a charge of 0 the defect can capture an electron from the conduction-band bottom, which frees 3.85 eV. The atoms then move, by 10.1 amu^½ Å in mass-weighted distance, and give 1.43 eV to phonons, so the emission peaks at 2.42 eV. Of that relaxation, 0.33 eV is the correction for the cell's size, mostly for the ions' polarisation beyond it. The motion and its forces are only those within the cell. By the forces that set off that motion, the phonons' mean energy is 43 meV, and so the Huang–Rhys factor is 33. That makes the band 0.58 eV wide at half its height in the cold, and 0.71 eV at 300 K. The two states' parabolas cross 1.0 eV up, which is the classical barrier to capture without light. Any error in DD-RSH-CAM's gap passes into these energies. This capture is at the level (0/−1), 0.57 eV above the valence-band top and 3.85 eV below the conduction-band bottom. That isn't among the levels above, since the state at a charge of 0 misses being stable by 0.07 eV where it comes nearest. In that state, with one unpaired electron and 82% of the atoms' spin on one O, it has 6 O at 1.90 to 2.03 Å, where Ti had 6 O at 1.86 to 2.11 Å."]}, "run_times": ["HSE06 single point, with a search for lower states, in our DFT code (60 atoms): 20 s on one H200.", "HSE06 relaxation, with a search for lower states, in our DFT code (60 atoms): 18 s on one H200.", "HSE06 band edges of the host in our DFT code (10 atoms): 26 s on 16 vCPUs (AMD EPYC).", "HSE06 relaxation of the host's own cell in our DFT code (10 atoms): 149 s on 8 vCPUs (Intel Xeon).", "HSE06 band edges of the host in our DFT code (10 atoms): 80 s on 8 vCPUs (Intel Xeon).", "HSE06 relaxation, with a search for lower states, in our DFT code, 4 runs (60 atoms): 342 to 1,359 s each on 8 vCPUs (AMD EPYC, Intel Xeon).", "DD-RSH-CAM single point, with a search for lower states, in our DFT code (60 atoms): 26 s on one H200.", "DD-RSH-CAM relaxation, with a search for lower states, in our DFT code (60 atoms): 20 s on one H100.", "DD-RSH-CAM band edges of the host in our DFT code (10 atoms): 46 s on 16 vCPUs (AMD EPYC).", "DD-RSH-CAM relaxation of the host's own cell in our DFT code (10 atoms): 126 s on 8 vCPUs (AMD EPYC).", "DD-RSH-CAM band edges of the host in our DFT code (10 atoms): 94 s on 8 vCPUs (AMD EPYC).", "DD-RSH-CAM relaxation, with a search for lower states, in our DFT code, 5 runs (60 atoms): 821 to 3,835 s each on 8 vCPUs (AMD EPYC, Intel Xeon).", "DD-RSH-CAM single point, with a search for lower states, in our DFT code (60 atoms): 142 s on 8 vCPUs (AMD EPYC).", "HSE06 single point of a reference in our DFT code, 2 runs (1 to 2 atoms): 11 to 37 s each on 8 vCPUs (AMD EPYC).", "r²SCAN single point, with a search for lower states, in our DFT code, 4 runs (60 atoms): 34 to 128 s each on 8 vCPUs (AMD EPYC, Intel Xeon).", "r²SCAN single point of a reference in our DFT code, 2 runs (1 to 2 atoms): 3 to 6 s each on 8 vCPUs (AMD EPYC)."]}